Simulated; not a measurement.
{"formula": "Na3NiH5", "space_group": "Cmcm", "property": "infrared spectrum", "method": {"name": "r²SCAN, from the harmonic vibrations at Γ and the Born charges", "program": "dft", "known_error": "In our tests of r²SCAN on 200 measured infrared and Raman lines of 41 crystals, half of the frequencies were within 1.6% and nine in ten within 7%, soft ones worst, but no intensity was compared with a measurement."}, "notes": ["By symmetry, the optical modes are 8Ag + 8B1g + 4B2g + 7B3g, seen in Raman spectra alone; 7B1u + 8B2u + 6B3u, seen in infrared spectra alone; and 3Au, seen in neither.", "Only a few kinds of bond are examined in naming a mode's motion, so it may also stretch others.", "The lines are at their harmonic, transverse frequencies. Stability away from Γ wasn't calculated. Intensities are areas, averaged over directions and for a mole of the formula as it's written. A relative one has the largest as 100, and is null where symmetry forbids the line. Brackets give the direction of the field that is absorbed. Only the main shares of the kinetic energy are given."], "caution": "Some of these results are doubtful; see the notes after them.", "structure": {"cell": {"a": 7.536, "b": 6.89, "c": 7.402}, "sites": [["Na", "4c", 0, 0.1723, 0.25], ["Na", "8e", 0.2919, 0, 0], ["Ni", "4c", 0, 0.7472, 0.25], ["H", "4c", 0, 0.5069, 0.25], ["H", "8f", 0, 0.2048, 0.5494], ["H", "8g", 0.2002, 0.7722, 0.25]], "relaxed_in": "r²SCAN", "starting_structure": "a calculated one from the Open Quantum Materials Database"}, "values": {"infrared_active_lines": 21, "strongest_line_cm-1": 1674, "its_intensity_km_per_mol": 2255, "total_intensity_km_per_mol": 7369, "highest_polar_longitudinal_frequency_cm-1": 1901, "lines": [{"frequency_cm-1": 103, "symmetry": "B1g", "relative_intensity": null, "raman_active": true, "kinetic_energy": "Na 83%"}, {"frequency_cm-1": 107, "symmetry": "Ag", "relative_intensity": null, "raman_active": true, "kinetic_energy": "Na 54%, Ni 43%"}, {"frequency_cm-1": 110, "symmetry": "B1g", "relative_intensity": null, "raman_active": true, "kinetic_energy": "Ni 65%, Na 31%", "motion": "shifts NiH₅ groups"}, {"frequency_cm-1": 117, "symmetry": "B1u (∥ c)", "relative_intensity": 0, "raman_active": false, "kinetic_energy": "Na 94%"}, {"frequency_cm-1": 121, "symmetry": "B2g", "relative_intensity": null, "raman_active": true, "kinetic_energy": "Na 86%"}, {"frequency_cm-1": 134, "symmetry": "B3u (∥ a)", "relative_intensity": 12, "raman_active": false, "kinetic_energy": "Na 48%, Ni 48%"}, {"frequency_cm-1": 137, "symmetry": "Au", "relative_intensity": null, "raman_active": false, "kinetic_energy": "Na 100%"}, {"frequency_cm-1": 143, "symmetry": "Ag", "relative_intensity": null, "raman_active": true, "kinetic_energy": "Na 52%, Ni 45%"}, {"frequency_cm-1": 145, "symmetry": "B2u (∥ b)", "relative_intensity": 4, "raman_active": false, "kinetic_energy": "Na 72%, Ni 26%"}, {"frequency_cm-1": 147, "symmetry": "B3g", "relative_intensity": null, "raman_active": true, "kinetic_energy": "Na 52%, Ni 43%"}, {"frequency_cm-1": 160, "symmetry": "B1g", "relative_intensity": null, "raman_active": true, "kinetic_energy": "Na 87%"}, {"frequency_cm-1": 164, "symmetry": "B2u (∥ b)", "relative_intensity": 7, "raman_active": false, "kinetic_energy": "Na 71%, Ni 21%"}, {"frequency_cm-1": 169, "symmetry": "B2g", "relative_intensity": null, "raman_active": true, "kinetic_energy": "Na 99%"}, {"frequency_cm-1": 173, "symmetry": "B1u (∥ c)", "relative_intensity": 7, "raman_active": false, "kinetic_energy": "Na 60%, Ni 37%"}, {"frequency_cm-1": 173, "symmetry": "B3u (∥ a)", "relative_intensity": 0, "raman_active": false, "kinetic_energy": "Na 96%"}, {"frequency_cm-1": 182, "symmetry": "B3g", "relative_intensity": null, "raman_active": true, "kinetic_energy": "Na 49%, Ni 47%"}, {"frequency_cm-1": 191, "symmetry": "B2g", "relative_intensity": null, "raman_active": true, "kinetic_energy": "H 85%", "motion": "turns NiH₅ groups"}, {"frequency_cm-1": 195, "symmetry": "B1u (∥ c)", "relative_intensity": 2, "raman_active": false, "kinetic_energy": "Na 93%"}, {"frequency_cm-1": 196, "symmetry": "B3g", "relative_intensity": null, "raman_active": true, "kinetic_energy": "Na 95%"}, {"frequency_cm-1": 196, "symmetry": "B2u (∥ b)", "relative_intensity": 1, "raman_active": false, "kinetic_energy": "Na 92%"}, {"frequency_cm-1": 205, "symmetry": "B1g", "relative_intensity": null, "raman_active": true, "kinetic_energy": "Na 98%"}, {"frequency_cm-1": 211, "symmetry": "Ag", "relative_intensity": null, "raman_active": true, "kinetic_energy": "Na 93%"}, {"frequency_cm-1": 278, "symmetry": "Au", "relative_intensity": null, "raman_active": false, "kinetic_energy": "H 100%", "motion": "turns NiH₅ groups"}, {"frequency_cm-1": 306, "symmetry": "B2u (∥ b)", "relative_intensity": 1, "raman_active": false, "kinetic_energy": "H 85%", "motion": "bends NiH₅ groups"}, {"frequency_cm-1": 322, "symmetry": "B1u (∥ c)", "relative_intensity": 0, "raman_active": false, "kinetic_energy": "H 98%", "motion": "turns NiH₅ groups"}, {"frequency_cm-1": 329, "symmetry": "B3u (∥ a)", "relative_intensity": 0, "raman_active": false, "kinetic_energy": "H 96%", "motion": "turns NiH₅ groups"}, {"frequency_cm-1": 330, "symmetry": "B3g", "relative_intensity": null, "raman_active": true, "kinetic_energy": "H 95%", "motion": "turns NiH₅ groups"}, {"frequency_cm-1": 347, "symmetry": "B1g", "relative_intensity": null, "raman_active": true, "kinetic_energy": "H 98%", "motion": "turns NiH₅ groups"}, {"frequency_cm-1": 384, "symmetry": "Ag", "relative_intensity": null, "raman_active": true, "kinetic_energy": "H 99%", "motion": "bends NiH₅ groups"}, {"frequency_cm-1": 649, "symmetry": "B2u (∥ b)", "relative_intensity": 1, "raman_active": false, "kinetic_energy": "H 95%", "motion": "bends NiH₅ groups"}, {"frequency_cm-1": 660, "symmetry": "Ag", "relative_intensity": null, "raman_active": true, "kinetic_energy": "H 95%", "motion": "bends NiH₅ groups"}, {"frequency_cm-1": 701, "symmetry": "B1g", "relative_intensity": null, "raman_active": true, "kinetic_energy": "H 98%", "motion": "bends NiH₅ groups"}, {"frequency_cm-1": 721, "symmetry": "B1u (∥ c)", "relative_intensity": 22, "raman_active": false, "kinetic_energy": "H 100%", "motion": "bends NiH₅ groups"}, {"frequency_cm-1": 723, "symmetry": "B3u (∥ a)", "relative_intensity": 0, "raman_active": false, "kinetic_energy": "H 98%", "motion": "bends NiH₅ groups"}, {"frequency_cm-1": 737, "symmetry": "B3g", "relative_intensity": null, "raman_active": true, "kinetic_energy": "H 98%", "motion": "bends NiH₅ groups"}, {"frequency_cm-1": 761, "symmetry": "B1u (∥ c)", "relative_intensity": 2, "raman_active": false, "kinetic_energy": "H 97%", "motion": "bends NiH₅ groups"}, {"frequency_cm-1": 778, "symmetry": "B3g", "relative_intensity": null, "raman_active": true, "kinetic_energy": "H 100%", "motion": "bends NiH₅ groups"}, {"frequency_cm-1": 799, "symmetry": "B1g", "relative_intensity": null, "raman_active": true, "kinetic_energy": "H 99%", "motion": "bends NiH₅ groups"}, {"frequency_cm-1": 800, "symmetry": "B3u (∥ a)", "relative_intensity": 16, "raman_active": false, "kinetic_energy": "H 99%", "motion": "bends NiH₅ groups"}, {"frequency_cm-1": 888, "symmetry": "Au", "relative_intensity": null, "raman_active": false, "kinetic_energy": "H 100%", "motion": "bends NiH₅ groups"}, {"frequency_cm-1": 893, "symmetry": "B2g", "relative_intensity": null, "raman_active": true, "kinetic_energy": "H 100%", "motion": "bends NiH₅ groups"}, {"frequency_cm-1": 1354, "symmetry": "B2u (∥ b)", "relative_intensity": 59, "raman_active": false, "kinetic_energy": "H 99%", "motion": "stretches Ni–H antisymmetrically"}, {"frequency_cm-1": 1360, "symmetry": "Ag", "relative_intensity": null, "raman_active": true, "kinetic_energy": "H 99%", "motion": "stretches Ni–H antisymmetrically"}, {"frequency_cm-1": 1674, "symmetry": "B3u (∥ a)", "relative_intensity": 100, "raman_active": false, "kinetic_energy": "H 97%", "motion": "stretches Ni–H antisymmetrically"}, {"frequency_cm-1": 1681, "symmetry": "B1g", "relative_intensity": null, "raman_active": true, "kinetic_energy": "H 97%", "motion": "stretches Ni–H antisymmetrically"}, {"frequency_cm-1": 1706, "symmetry": "B1u (∥ c)", "relative_intensity": 88, "raman_active": false, "kinetic_energy": "H 97%", "motion": "stretches Ni–H antisymmetrically"}, {"frequency_cm-1": 1731, "symmetry": "B3g", "relative_intensity": null, "raman_active": true, "kinetic_energy": "H 98%", "motion": "stretches Ni–H antisymmetrically"}, {"frequency_cm-1": 1849, "symmetry": "B2u (∥ b)", "relative_intensity": 0, "raman_active": false, "kinetic_energy": "H 100%", "motion": "stretches Ni–H"}, {"frequency_cm-1": 1860, "symmetry": "Ag", "relative_intensity": null, "raman_active": true, "kinetic_energy": "H 100%", "motion": "stretches Ni–H"}, {"frequency_cm-1": 1884, "symmetry": "Ag", "relative_intensity": null, "raman_active": true, "kinetic_energy": "H 100%", "motion": "stretches Ni–H antisymmetrically"}, {"frequency_cm-1": 1900, "symmetry": "B2u (∥ b)", "relative_intensity": 1, "raman_active": false, "kinetic_energy": "H 100%", "motion": "stretches Ni–H antisymmetrically"}]}, "ground_state": {"method": "r²SCAN", "program": "dft", "energy_above_hull_meV_per_atom": 9, "magnetic_order": "none"}, "notes_on_the_results": {"notes": ["The second strongest line, at 1706 cm⁻¹, is 88% as strong as the strongest, so a small error could make them change places.", "The Born charges, as means over directions and each element's atoms, are 1.04 for Na, −0.83 for Ni and −0.46 for H. A line's dipole needn't follow from the mean Born charges, since their principal values run from −1.35 to −0.51 for Ni and from −1.22 to 0.08 for H.", "The remaining notes are on the crystal's structure and ground state.", "At its size, the gap in r²SCAN is typically 20 to 40% too narrow, by our tests, and can be under half the real one."]}, "run_times": {"this_property": ["r²SCAN DFPT Γ-point phonons, permittivity and Born charges with their ground state (18 atoms, 108 k-points, further k-points of its own for the field's response): 34 s on 16 vCPUs (AMD EPYC)."]}}